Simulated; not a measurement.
{"material": "amorphous As₃₆Ge₂₆Se₃₈", "family": "selector and phase-change alloys", "design": {"base": "As", "second": "Ge", "second_percent": 26, "third": "Se", "third_percent": 38, "fourth": null, "fourth_percent": 0}, "nominal_atomic_percent": {"As": 36.0, "Ge": 26.0, "Se": 38.0}, "method": "One cell of this glass, which learned potentials quenched from the melt and DFT then relaxed. One cell's values scatter about the glass's. The melts were cooled under a load, which was chosen to bring six trial glasses near their measured densities. So fast a quench leaves more disorder than a real glass has, and the composition may really crystallise or unmix. VASP then calculated the cells in r²SCAN+rVV10 at one k-point, without spin. A cell counts as relaxed if no force is over 0.15 eV/Å. A learned potential proposes how the ions follow a strain or a field, and directions in which it slides are pinned. That can leave one cell's modulus a fifth too high. The moduli are Voigt's averages, an upper bound. Neighbours are counted within 0.4 Å of the sum of their covalent radii but not across four-membered rings, and their means are over the atoms. The mean bond length averages each kind of bond's median. The formation energy is from the elements' crystals and molecules, whose runs had their own cutoff and k-meshes, with no correction. The electrons' responses are plain r²SCAN's. The spectrum is of independent electrons on a finer mesh, with the empty bands raised by HSE06's shift. Tauc's line is fitted where α is 100,000 to 400,000 per cm. The index is at 1550 nm, from that spectrum alone. The index leaves out the defects' absorption, below the Tauc gap or under 0.25 eV in r²SCAN. A nearly gapless cell's index can be a fifth from the others'.", "check_against_measurements": {"summary": "Against measurements on chalcogenide films and glasses, this method's mean error, and its root-mean-square error in a change, were: density 3% low and 4% (32 cases, and 1 with no value); Young's modulus 14% low and 20% (32 cases); index 7% high and 11% (18 cases); dielectric constant κ 4% high and 24% (8 cases, and 2 with no value); Tauc gap 22% low and 29% (27 cases). Over amorphous materials of all sorts, they were 1% high and 2% for 50 bond lengths, and 1% high and 13% for 53 coordination numbers. Between like materials the Tauc gap did no better than predicting no change. There were too few cases to judge dielectric constant κ. No formation energy or thermal conductivity was compared.", "properties": {"density": {"bar": "met", "least_change_taken_as_resolved": "10%"}, "Young's modulus": {"bar": "missed, with an error in a change of 20%, against a bar of 13% and 44% for predicting no change", "least_change_taken_as_resolved": "22%"}, "refractive index": {"bar": "missed, with an error in a change of 11%, against a bar of 3.5% and 22% for predicting no change", "least_change_taken_as_resolved": "13%"}, "mean bond length": {"bar": "missed, with an error in a change of 2.7% among films, against a bar of 2% and 22% for predicting no change", "least_change_taken_as_resolved": "4%"}, "mean coordination number": {"bar": "missed, with an error in a change of 13% (15% among films), against a bar of 10% and 69% for predicting no change", "least_change_taken_as_resolved": "17%"}}, "failed": {"Tauc gap, between like materials": "an error in a change of 29%, against a bar of 9% and 24% for predicting no change"}}, "atoms_in_the_cell": {"As": 36, "Ge": 26, "Se": 38}, "density_g_per_cm3": 4.554, "youngs_modulus_gpa": 25.028, "mean_coordination": 2.86, "mean_bond_length_angstrom": 2.439, "formation_energy_ev_per_atom": -0.045, "static_dielectric_constant": 11.414, "refractive_index": 3.109, "tauc_gap_ev": 1.229, "bulk_modulus_gpa": 17.176, "shear_modulus_gpa": 9.954, "electronic_dielectric_constant": 8.699, "hse06_gap_between_levels_at_gamma_ev": 1.347, "failures": [], "structure_from_the_learned_potential": {"cubic_cell_side_angstrom": 13.977, "positions_angstrom": {"As": [[6.269, 2.891, 2.707], [5.299, 10.808, 9.223], [13.972, 5.518, 8.238], [0.22, 8.768, 3.107], [10.511, 6.3, 10.001], [3.047, 10.889, 8.218], [0.434, 10.795, 4.45], [10.671, 7.014, 2.472], [7.588, 2.858, 6.606], [2.017, 5.11, 11.628], [8.135, 11.084, 1.02], [7.745, 8.321, 9.622], [9.568, 1.353, 6.932], [11.267, 11.626, 7.757], [8.909, 13.45, 5.452], [9.984, 8.627, 10.636], [6.664, 0.645, 0.002], [4.436, 12.733, 10.561], [9.363, 5.509, 12.11], [8.445, 4.454, 4.989], [10.435, 5.49, 5.958], [9.67, 7.81, 12.969], [4.883, 0.934, 4.721], [2.154, 4.225, 8.184], [11.346, 4.521, 13.4], [12.626, 3.41, 8.226], [12.111, 7.573, 13.356], [2.866, 10.344, 4.177], [2.532, 8.504, 7.617], [8.684, 6.456, 8.341], [12.482, 3.911, 11.305], [12.883, 5.857, 2.92], [4.729, 1.57, 1.252], [4.673, 13.493, 2.735], [0.818, 2.924, 11.621], [2.456, 4.935, 3.19]], "Ge": [[3.711, 11.655, 6.003], [3.16, 5.746, 0.969], [0.73, 2.51, 9.23], [13.855, 5.815, 10.674], [12.095, 12.831, 2.492], [4.799, 4.531, 3.79], [5.761, 12.692, 12.715], [8.378, 0.186, 8.81], [13.492, 2.961, 5.999], [2.805, 11.367, 11.85], [6.995, 13.13, 1.932], [7.756, 4.191, 8.716], [6.524, 13.512, 5.898], [6.93, 6.415, 5.509], [11.915, 9.193, 2.343], [12.49, 1.186, 3.319], [4.565, 8.847, 10.453], [13.706, 2.847, 1.76], [11.962, 4.235, 4.499], [4.964, 9.053, 0.21], [8.328, 9.848, 7.555], [8.29, 1.208, 11.121], [5.907, 2.154, 10.791], [13.768, 13.043, 10.327], [12.046, 0.739, 13.341], [6.99, 4.901, 1.215]], "Se": [[5.019, 4.838, 6.112], [2.0, 2.642, 2.707], [11.082, 12.786, 0.318], [10.54, 2.624, 3.554], [0.238, 1.005, 0.217], [0.461, 12.144, 2.447], [6.008, 6.468, 3.037], [5.674, 4.276, 9.82], [12.961, 11.03, 9.364], [10.369, 2.348, 13.814], [4.958, 4.916, 13.724], [13.176, 8.04, 11.25], [9.414, 3.098, 10.014], [13.668, 7.156, 4.772], [2.37, 9.124, 11.31], [8.7, 0.285, 3.17], [13.185, 0.661, 5.534], [3.064, 13.93, 5.954], [4.302, 7.253, 8.699], [3.327, 8.285, 5.318], [9.177, 11.812, 9.09], [3.919, 1.678, 11.704], [5.99, 11.257, 5.46], [12.279, 9.842, 0.084], [5.962, 8.121, 12.243], [4.037, 11.378, 0.055], [7.748, 11.379, 12.649], [10.853, 9.34, 7.387], [0.703, 12.265, 12.403], [1.864, 3.421, 5.966], [10.041, 7.514, 4.715], [6.662, 9.343, 1.825], [1.241, 0.185, 8.826], [6.069, 0.036, 8.169], [3.018, 8.178, 1.157], [11.947, 0.472, 10.95], [10.913, 11.018, 3.551], [1.092, 5.409, 13.807]]}}, "structure_relaxed_by_dft": {"cubic_cell_side_angstrom": 14.038, "positions_angstrom": {"As": [[6.133, 2.911, 2.687], [5.247, 10.87, 9.272], [0.012, 5.314, 8.293], [0.331, 8.663, 3.417], [10.56, 6.321, 9.886], [2.99, 10.958, 8.261], [0.401, 10.799, 4.597], [10.911, 6.791, 2.644], [7.549, 2.788, 6.52], [1.927, 4.955, 11.785], [8.175, 11.309, 0.981], [7.772, 8.377, 9.445], [9.598, 1.343, 6.811], [11.482, 11.733, 8.063], [8.977, 13.484, 5.315], [9.976, 8.652, 10.571], [6.537, 0.812, 14.002], [4.386, 12.821, 10.586], [9.318, 5.553, 11.971], [8.505, 4.282, 4.848], [10.424, 5.215, 6.054], [9.591, 7.884, 12.904], [4.959, 0.953, 4.732], [2.195, 4.051, 8.371], [11.143, 4.494, 13.44], [12.721, 3.172, 8.281], [11.99, 7.448, 13.283], [2.858, 10.512, 4.221], [2.501, 8.597, 7.546], [8.728, 6.47, 8.171], [12.4, 3.895, 11.391], [13.152, 5.79, 3.256], [4.548, 1.583, 1.259], [4.631, 13.577, 2.756], [0.598, 2.843, 11.894], [2.513, 5.316, 3.261]], "Ge": [[3.746, 11.741, 6.08], [3.22, 6.043, 1.027], [0.727, 2.372, 9.453], [13.863, 5.731, 10.742], [12.018, 12.494, 2.383], [4.834, 4.68, 3.787], [5.791, 12.883, 12.707], [8.455, 0.183, 8.728], [13.7, 2.742, 6.051], [2.838, 11.522, 12.009], [6.954, 13.333, 1.878], [7.825, 4.185, 8.59], [6.586, 13.513, 5.834], [7.138, 6.352, 5.441], [12.117, 8.972, 2.488], [12.447, 0.802, 3.104], [4.438, 8.943, 10.506], [13.855, 3.871, 1.297], [12.161, 4.082, 4.671], [5.073, 9.217, 0.144], [8.58, 9.886, 7.429], [8.291, 1.192, 11.056], [5.904, 2.226, 10.7], [13.853, 13.096, 10.707], [11.79, 0.728, 13.601], [6.941, 4.847, 1.131]], "Se": [[5.062, 4.995, 6.114], [1.754, 3.141, 2.595], [11.142, 12.587, 0.16], [11.028, 2.688, 3.11], [13.758, 1.125, 0.937], [0.331, 11.904, 2.425], [6.183, 6.515, 2.947], [5.799, 4.406, 9.816], [12.963, 11.073, 9.863], [10.021, 2.299, 13.722], [4.858, 5.08, 13.742], [13.139, 7.954, 11.222], [9.416, 3.112, 10.02], [13.822, 7.11, 5.146], [2.285, 9.297, 11.484], [8.672, 0.467, 3.116], [13.596, 0.508, 5.141], [3.192, 0.001, 6.105], [4.104, 7.284, 8.8], [3.47, 8.45, 5.294], [9.211, 11.855, 9.072], [3.912, 1.771, 11.651], [6.01, 11.241, 5.524], [12.83, 9.458, 0.26], [6.025, 8.345, 12.178], [4.153, 11.549, 0.066], [7.819, 11.623, 12.673], [11.147, 9.488, 7.442], [0.916, 12.66, 12.781], [1.987, 3.34, 6.102], [10.203, 7.333, 4.871], [6.83, 9.425, 1.7], [1.156, 0.049, 9.02], [6.163, 0.017, 8.119], [3.165, 8.434, 1.276], [12.087, 0.599, 11.228], [10.848, 10.777, 3.526], [1.089, 5.823, 13.879]]}}, "run_times": ["melt and quench on a learned NEP in LAMMPS, and an anneal on PET-MAD-S 1.6, 6 runs (100 atoms): 1,124 to 1,145 s each on 4 vCPUs (AMD EPYC).", "r²SCAN+rVV10 relaxation in VASP, 6 runs (100 atoms): 463 to 1,043 s each on 16 vCPUs (AMD EPYC, Intel Xeon).", "r²SCAN response to a field in VASP, 4 runs (100 atoms): 1,121 to 3,859 s each on 16 vCPUs (AMD EPYC, Intel Xeon).", "r²SCAN+rVV10 force constants in VASP, 4 runs (100 atoms): 545 to 1,627 s each on 16 vCPUs (AMD EPYC, Intel Xeon).", "r²SCAN+rVV10 elastic constants in VASP, 6 runs (100 atoms): 542 to 1,271 s each on 16 vCPUs (AMD EPYC, Intel Xeon).", "HSE06 levels in VASP, 4 runs (100 atoms): 158 to 265 s each on 16 vCPUs (AMD EPYC, Intel Xeon).", "r²SCAN optical spectrum in VASP, 4 runs (100 atoms): 422 to 759 s each on 16 vCPUs (AMD EPYC)."]}